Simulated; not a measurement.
{"formula": "Sr2Cr3As2O2", "space_group": "I4/mmm", "property": "dilute substitutional solute", "of": {"solute": "Co"}, "method": {"name": "r²SCAN supercell, relaxed in a fixed cell and corrected for its strain", "program": "dft", "known_error": "In pure non-magnetic metals, plain r²SCAN missed 22 measured heats of solution by 0.13 eV on average and up to 0.5, 32 changes of volume by 0.6 Å³ and up to 3.8, with transition metals' the worst, and 18 bindings with a vacancy by 0.07 eV and up to 0.2, and all three heats at saturation were 0.3 to 0.7 eV too high; no compound was checked; no magnet was checked in this functional."}, "notes": ["An element's sites are numbered in the order in which the structure lists them.", "The remaining notes are on the crystal's structure and ground state.", "r²SCAN can give a metal moments that are too large, or that the real one lacks, and can choose the wrong order.", "r²SCAN's large moments on Cr made several metals' volumes over 5% too large in our tests."], "structure": {"cell": {"a": 4.043, "c": 18.728}, "sites": [["Sr", "4e", 0, 0, 0.4118], ["Cr", "2a", 0, 0, 0], ["Cr", "4d", 0, 0.5, 0.25], ["As", "4e", 0, 0, 0.1678], ["O", "4c", 0, 0.5, 0]], "relaxed_in": "r²SCAN", "starting_structure": "a calculated one from the Open Quantum Materials Database"}, "values": {"replaces": "Cr", "site": ["Cr", "4d", 0, 0.5, 0.25], "heat_of_solution_from_its_element_eV": 0.16, "chemical_potential_of_the_replaced_atom_for_that_heat_from_its_element_eV": -0.24, "heat_of_solution_at_saturation_eV": 0.16, "change_of_volume_Å3_per_solute_atom": -1.3, "solute_moment_μB": 1.8}, "ground_state": {"method": "r²SCAN", "program": "dft", "energy_above_hull_meV_per_atom": 0, "magnetic_order": "antiferromagnetic"}, "notes_on_the_results": {"notes": ["One atom of Co took the place of one of Cr or As or Sr or O in an antiferromagnetic supercell of 90 atoms that repeats every 9.0 Å, and the atoms were relaxed in the fixed cell. Each of six unlike sites was calculated.", "Its heat of solution on Cr2 is 0.16 eV, counted from ferromagnetic fcc Co (space group Fm-3m, lower in r²SCAN than its usual form). That is for the growth of the host that favours the solute most, with a chemical potential, counted from the element at 0 K, of −0.24 eV for Cr, in equilibrium with solid SrCr₂O₄ from the Materials Project, solid CrAs from the Materials Project and solid SrAs from the Materials Project. The heat would be 1.44 eV on Cr1, 2.50 eV on As, 2.84 eV on Sr, 3.94 eV on O and 4.15 eV on O, in the growth that favours each. So those differences needn't be site preferences. The Co prefers the site of Cr2 to that of Sr by 2.69 eV where the host is grown poorest in Cr, the site of Cr2 to that of As by 2.09 eV where it is poorest in As, the site of Cr2 to that of As by 2.35 eV where it is poorest in Sr, and the site of Cr2 to that of As by 2.23 eV where it is poorest in O. None of the compounds of Co that were calculated would form first in that growth, so the heat at saturation is the same. The higher the heat at saturation, the less dissolves. r²SCAN puts the magnetic metal Co too low in energy beside many of its compounds, so a heat that is counted from it may be some tenths of an eV too high, above all where the solute loses its moment.", "With the Co on Cr2, relaxing moves the nearest atoms: 4 As by 0.09 Å inwards; 4 Cr by 0.02 Å inwards. The Co ends 0.03 Å off the site, and as nearest neighbours has 4 As at 2.45 Å and 4 Cr at 2.84 Å. By the cell's stress and the host's bulk modulus, each atom of Co would shrink the crystal by 1.3 Å³, or 7% of a mean atom's volume. The Co has a moment of 1.82 μB. A real solute's may fluctuate or be screened, which this calculation can't show, and its size and heat depend on it. The cell has a net moment of 0.98 μB, against the solute's.", "On Cr1 the Co would change the volume by −1.2 Å³, has a moment of 2.43 μB, and has 4 O at 2.05 Å. On As it would change the volume by −0.3 Å³, has a moment of 1.64 μB, and has 4 Cr at 2.40 to 2.49 Å. On Sr it would change the volume by −8.7 Å³, ends 1.14 Å off the site, has a moment of 1.89 μB, and has 1 O at 2.11 Å and 2 As at 2.44 Å. On O it would change the volume by +15.1 Å³, ends 1.76 Å off the site, has a moment of 1.60 μB, and has 2 As at 2.38 Å, 2 Sr at 2.53 Å and 2 Cr at 2.60 Å.", "No site between the atoms was calculated. Each cell was relaxed again after the Co had been pushed 0.3 Å off its place, so that no symmetry could hold it. That lowered the cell's energy by 0.89 eV for the lone Co on O and 0.79 eV for the lone Co on O, and the results above are for those forms. A lower form may still have been missed. Zero-point motion and the entropy of vibrations are left out."]}, "run_times": {"this_property": ["Choice of a supercell: 1 s on 16 vCPUs (AMD EPYC).", "r²SCAN single point, 24 runs (spin-polarised): from 1.9 min (90 atoms, 12 k-points) to 18 min (90 atoms, 120 k-points) on 16 vCPUs, summing to 1.9 h.", "r²SCAN single point, 6 runs (90 atoms, 120 k-points, spin-polarised): 15 to 33 min each on 32 vCPUs (Intel Xeon), summing to 2.2 h.", "r²SCAN relaxation in a fixed cell, 22 runs (90 atoms, 12 k-points, spin-polarised): from 1.7 min (4 steps) to 16 min (15 steps) on 16 vCPUs, summing to 2.1 h.", "Together these used 136 vCPU-hours.", "Its runs, timed or not, include those on the perfect crystal, but not any shared ones behind its elements' energies and its competing phases."]}}